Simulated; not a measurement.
{"formula": "Y2CoIrB2N2", "space_group": "P-4m2", "property": "magnetic ground state among collinear orders", "method": {"name": "r²SCAN", "program": "dft", "known_error": "On metals of V to Ni other than oxides and halides in our tests, it told rightly whether a magnet has a net moment or is an antiferromagnet in 82 of 96, made strong magnets' net moments 14% too large on average, and gave moments to 13 of 22 that have no magnetic order. Its competing phases and elements may have used one too. Put on one zero, their energies agreed within 0.13 meV per atom in nine of ten, but about one magnetic run in fifty ended in another state."}, "notes": ["The moments are spins alone, and a site's is that within a sphere whose radius is about 0.4 of its atom's shortest bond.", "The values with spin–orbit coupling rest on a further run, with no atom moved and the spins started along c. All the others leave it out.", "Moments that are too large can reverse the polarisation's sign, as they do in iron.", "In our tests r²SCAN made most magnetic metals' net moments too large, a few by over half. A weak moment can be several times too large, and even a large one may not be real."], "caution": "Some of these results are doubtful; see the notes after them.", "values": {"magnetic_order": "ferromagnetic", "kind_of_order_is_decided_in_this_method": false, "net_moment_μB_per_formula_unit": 0.23, "magnetisation_T": 0.028, "site_moments_μB": {"Co": 0.28}, "spin_polarisation_at_fermi_level_percent": -30, "with_spin_orbit": {"sizes_of_spin_moments_μB": {"Co": 0.28}, "net_spin_moment_μB_per_formula_unit": 0.23}, "without_it_on_the_same_k_points": {"sizes_of_spin_moments_μB": {"Co": 0.32}, "net_spin_moment_μB_per_formula_unit": 0.27}, "list_of_orders": [{"order": "parallel spins", "energy_meV_per_magnetic_atom": 0}, {"order": "spins opposed in all of the Co–Co pairs at 7.55 Å (0.2 μB on Co)", "energy_meV_per_magnetic_atom": 0.6}, {"order": "no moments", "energy_meV_per_magnetic_atom": 2.2}]}, "structure": {"cell": {"a": 3.566, "c": 7.551}, "sites": [["Y", "2g", 0, 0.5, 0.3367], ["Co", "1a", 0, 0, 0], ["Ir", "1b", 0.5, 0.5, 0], ["B", "2g", 0, 0.5, 0.8441], ["N", "2g", 0, 0.5, 0.6445]], "relaxed_in": "r²SCAN", "starting_structure": "a calculated one from the Open Quantum Materials Database"}, "ground_state": {"method": "r²SCAN", "program": "dft", "energy_above_hull_meV_per_atom": 0}, "notes_on_the_results": {"notes": ["By their coarse meshes of k-points, the list's energies can be several meV off.", "The polarisation is averaged over about 0.1 eV, and is negative since it favours the minority spin.", "The magnetic order is undecided, since the lowest states are too close to rank with confidence. The values are for one of them. DFT often gives a metal weak moments that the real one lacks, so this one's may not be real.", "This is the lowest state found from seven collinear starts. The list's distances and energies, per Co, are from rougher runs with fewer k-points, on the structure relaxed from parallel spins. With the full k-points, and relaxed only where that promised a gain, the best other state lies 0.7 meV per Co higher."]}}